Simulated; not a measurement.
{"formula": "CoAl3O6", "space_group": "R3", "property": "electric field gradients and quadrupole couplings", "method": {"name": "r²SCAN+U (U = 2.3 eV on Co)", "program": "dft", "known_error": "In our tests on 74 crystals, none a known magnet or with a U, 83 quadrupole couplings lay typically 10% from the measured ones, but small ones can be far off, and in four salts with nearly degenerate d orbitals Fe's Mössbauer splittings were mostly 1.6 to 3 times too large."}, "notes": ["The gradients are for atoms at rest. Vzz is the tensor's principal value of largest size. A coupling is the size of eQVzz/h, for the isotope's tabulated quadrupole moment Q (Stone, IAEA, INDC(NDS)-0833, 2021). A site's number counts its element's sites in the structure's order.", "The remaining notes are on the crystal's structure and ground state.", "In a compound of low-spin Fe, Co or Ni without moments, the gap in r²SCAN+U can be too wide as well as too narrow."], "caution": "Some of these results are doubtful; see the notes after them.", "values": {"sites": {"Co": {"Vzz_1e21_V_per_m2": -0.21, "asymmetry": 0.0, "isotope": "59Co", "quadrupole_coupling_size_MHz": 2.08, "highest_NQR_line_MHz": 0.446}, "Al1": {"Vzz_1e21_V_per_m2": 0.89, "asymmetry": 0.0, "Vzz_axis": "along c", "isotope": "27Al", "quadrupole_coupling_size_MHz": 3.17, "highest_NQR_line_MHz": 0.95}, "Al2": {"Vzz_1e21_V_per_m2": 0.4, "asymmetry": 0.0, "Vzz_axis": "along c", "isotope": "27Al", "quadrupole_coupling_size_MHz": 1.4, "highest_NQR_line_MHz": 0.42}, "Al3": {"Vzz_1e21_V_per_m2": 0.24, "asymmetry": 0.0, "Vzz_axis": "along c", "isotope": "27Al", "quadrupole_coupling_size_MHz": 0.851, "highest_NQR_line_MHz": 0.255}, "O1": {"Vzz_1e21_V_per_m2": -5.17, "asymmetry": 0.95, "isotope": "17O", "quadrupole_coupling_size_MHz": 3.2, "highest_NQR_line_MHz": 0.854}, "O2": {"Vzz_1e21_V_per_m2": 5.99, "asymmetry": 0.81, "isotope": "17O", "quadrupole_coupling_size_MHz": 3.71, "highest_NQR_line_MHz": 1.01}}}, "structure": {"cell": {"a": 4.764, "c": 12.998}, "sites": [["Co", "3a", 0, 0, 0], ["Al", "3a", 0, 0, 0.199], ["Al", "3a", 0, 0, 0.4934], ["Al", "3a", 0, 0, 0.6947], ["O", "9b", 0.0267, 0.6692, 0.7626], ["O", "9b", 0.0315, 0.3612, 0.2616]], "relaxed_in": "r²SCAN+U (U = 2.3 eV on Co)", "starting_structure": "a calculated one, made by putting other elements into a structure from the Materials Project or the Crystallography Open Database and relaxing it with the learned potential PET-OMat"}, "ground_state": {"method": "r²SCAN+U", "program": "dft", "energy_above_hull_meV_per_atom": 23, "magnetic_order": "none"}, "notes_on_the_results": {"notes": ["By Löwdin's projections, Al1's p orbital along the axis of Vzz holds 0.42 electrons, and the two across it 0.42 each on average; Al2's p orbital along the axis of Vzz holds 0.41 electrons, and the two across it 0.41 each on average; Al3's p orbital along the axis of Vzz holds 0.41 electrons, and the two across it 0.43 each on average. These counts move charge from anions to cations, so they compare only between sites with like neighbours, and to about 0.03 electron. In our tests an imbalance of under 0.2 electron followed the gradient poorly.", "Where the asymmetry is near 1, Vzz's sign and axis say little."]}, "run_times": {"this_property": ["r²SCAN+U single point with electric field gradients (10 atoms, 448 k-points): 19 s on 4 vCPUs (AMD EPYC).", "r²SCAN+U single point (10 atoms, 448 k-points): 20 s on 4 vCPUs (AMD EPYC).", "Together these used 2.6 vCPU-minutes."]}}